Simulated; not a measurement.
{"formula": "PdInTeO6", "space_group": "P4_2nm", "property": "dielectric response", "method": {"name": "PBEsol+U (U = 3.5 eV on Pd) perturbation theory, at 0 K", "program": "dft", "known_error": "In our tests of PBEsol on magnetic insulators, nearly all with a U, the electronic permittivity was typically 17% above the measured one (17 crystals, whose mean errors ran from 5 to 40%), and the static one typically 15% off, mostly too high, and at worst by about 43% (19, many measured at room temperature), but no tested crystal had a moment on a 4d or 5d metal."}, "notes": ["HSE06, or a U, can also open a gap in a crystal that is really a metal, and an insulator's response then doesn't apply to it.", "The remaining notes are on the crystal's structure and ground state.", "Without a U, r²SCAN can turn an insulating oxide or halide with moments into a metal.", "r²SCAN can give a metal moments that are too large, or that the real one lacks, and can choose the wrong order."], "caution": "Some of these results are doubtful; see the notes after them.", "values": {"static_permittivity": null, "electronic_permittivity": null, "ionic_permittivity": null, "refractive_index": null, "principal_refractive_indices": null, "birefringence": null, "reflectance_below_the_gap": null, "electronic_polarisability_Å3_per_formula_unit": null, "static_permittivity_tensor": null, "electronic_permittivity_tensor": null, "born_charges_e": null, "infrared_active_frequencies_cm-1": null, "permittivity_that_each_adds": null, "other_optical_frequencies_cm-1": null, "highest_polar_longitudinal_frequency_cm-1": null}, "structure": {"cell": {"a": 4.741, "c": 9.567}, "sites": [["Pd", "2a", 0, 0, 0], ["In", "2a", 0, 0, 0.331], ["Te", "2a", 0, 0, 0.6648], ["O", "4c", 0.1842, 0.1842, 0.8212], ["O", "4c", 0.1908, 0.1908, 0.5113], ["O", "4c", 0.2097, 0.2097, 0.1639]], "relaxed_in": "r²SCAN", "starting_structure": "a calculated one from the Alexandria database"}, "ground_state": {"method": "r²SCAN", "program": "dft", "energy_above_hull_meV_per_atom": 66, "magnetic_order": "ferromagnetic", "kind_of_order_is_decided_in_this_method": false}, "notes_on_the_results": {"notes": ["Those differ slightly, which adds to the error of any difference between the runs, and can by itself fail a check.", "No permittivity is given. In r²SCAN the gap is under 0.3 eV, so the crystal was relaxed again in PBEsol+U, with a U of 3.5 eV on Pd. These results are for that crystal, and the structure that is given is the one from which it began. The new cell is 0.3% larger. In PBEsol+U the crystal has no gap, so it screens a steady field completely.", "The crystal has no gap in r²SCAN, and a separate run found one of 0.30 eV in HSE06. That gap is without spin–orbit coupling, which could narrow or close it.", "The remaining notes are on the crystal's structure and ground state.", "The magnetic order is undecided, since the lowest states are too close to rank with confidence."]}, "run_times": {"this_property": ["PBEsol+U single point, 8 runs (18 atoms, spin-polarised): from 17 s (32 k-points, light settings) to 61 s (75 k-points) on 4 vCPUs (Intel Xeon), summing to 4.4 min.", "PBEsol+U single point (18 atoms, 432 k-points, spin-polarised): 30 s on 16 vCPUs (Intel Xeon).", "PBEsol+U search for the lowest filling of the orbitals, 2 runs (18 atoms, 18 k-points, spin-polarised, light settings): 14 s to 5.0 min each on 4 vCPUs (Intel Xeon).", "PBEsol+U single point, 4 runs (18 atoms, spin-polarised): from 19 s (32 k-points, light settings) to 4.1 min (75 k-points) on 4 vCPUs (Intel Xeon), summing to 6.5 min.", "PBEsol+U relaxation, 2 runs (18 atoms, spin-polarised): 35 s (192 k-points, 7 steps) and 38 s (432 k-points, 6 steps) on 16 vCPUs (Intel Xeon).", "PBEsol+U single point with band energies, 2 runs (18 atoms, 432 k-points, spin-polarised): 43 s (bands at 17 k-points) and 55 s (bands at 121 k-points) on 16 vCPUs (Intel Xeon).", "Together these used 2.0 vCPU-hours."]}}